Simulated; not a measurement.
{"formula": "NbAu", "space_group": "P4/mmm", "property": "Bader charges", "method": {"name": "r²SCAN, with Bader's analysis of the density", "program": "our DFT code", "known_error": "In our tests on over 100 crystals, our DFT code's and VASP's mean charges of an element differed by 0.01 e in the median, and by about 0.3 e at most, in perchlorates, where our DFT code's match a calculation with all the electrons."}, "notes": ["A Bader charge is not an oxidation state: in a salt it's usually smaller, and in an alloy it also counts how the atoms share the space.", "Our own script averages the atoms' charges, and gives any maximum of the density on a bond between two like atoms of a non-metal or metalloid to those atoms.", "Electrons between the atoms, as in an electride, count as an atom's unless the density has a maximum there.", "The values leave out spin–orbit coupling."], "structure": {"cell": {"a": 2.882, "c": 4.187}, "sites": [["Nb", "1a", 0, 0, 0], ["Au", "1d", 0.5, 0.5, 0.5]], "relaxed_in": "r²SCAN", "starting_structure": "a calculated one from the Alexandria database"}, "values": {"mean_charges_e": {"Nb": 1.01, "Au": -1.01}, "mean_basin_volumes_Å3": {"Nb": 14.6, "Au": 20.1}}, "ground_state": {"method": "r²SCAN", "program": "our DFT code", "energy_above_hull_meV_per_atom": 50, "magnetic_order": "none"}, "notes_on_the_results": {"notes": ["The remaining notes are on the crystal's structure and ground state.", "Another structure of this formula, one from Alexandria in space group Cmme, lies 8 meV per atom below the crystal."]}, "run_times": {"this_property": ["Our DFT code, r²SCAN single point with Bader charges (2 atoms, 5,632 k-points): 12 s on 4 vCPUs (Intel Xeon)."]}}